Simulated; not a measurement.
{"formula": "AuSb2", "space_group": "Pa-3", "property": "Raman spectrum", "method": {"name": "harmonic modes at Γ, from force constants by perturbation theory in r²SCAN", "program": "The DFT code, with our own scripts for the modes and their symmetries", "known_error": "In our tests on 8 metals, half of 23 measured Raman lines were met within 2.1%, but three were 13 to 15% off."}, "notes": ["Only a few kinds of bond are examined in naming a mode's motion, so it may also stretch others.", "The lines' areas aren't calculated.", "The k-points can move a metal's low modes far: in our tests a denser mesh raised one by half in one metal, and made a large imaginary one real in another.", "The values leave out spin–orbit coupling."], "caution": "Some of these results are doubtful; see the notes after them.", "values": {"lines_allowed_by_symmetry": 5, "strongest_line_cm-1": null, "strongest_line_percent_of_area": null, "strongest_line_efficiency_1e-9_per_cm_per_sr": null, "total_efficiency_1e-9_per_cm_per_sr": null, "lines": [{"frequency_cm-1": 111, "symmetry": "Eg", "kinetic_energy_and_motion": "Sb 100%; stretches Au–Sb"}, {"frequency_cm-1": 115, "symmetry": "Tg", "kinetic_energy_and_motion": "Sb 100%; stretches Au–Sb"}, {"frequency_cm-1": 145, "symmetry": "Tg", "kinetic_energy_and_motion": "Sb 100%"}, {"frequency_cm-1": 153, "symmetry": "Ag", "kinetic_energy_and_motion": "Sb 100%; stretches Sb–Sb"}, {"frequency_cm-1": 159, "symmetry": "Tg", "kinetic_energy_and_motion": "Sb 100%; stretches Sb–Sb"}], "optical_modes_by_where_symmetry_allows_them": {"Raman": "Ag + Eg + 3Tg", "infrared": "5Tu", "neither Raman nor infrared": "2Au + 2Eu"}}, "structure": {"cell": {"a": 6.734}, "sites": [["Au", "4a", 0, 0, 0], ["Sb", "8c", 0.3764, 0.3764, 0.3764]], "relaxed_in": "r²SCAN", "starting_structure": "a measured one from the Crystallography Open Database"}, "ground_state": {"method": "r²SCAN", "program": "dft", "energy_above_hull_meV_per_atom": 0, "magnetic_order": "none"}, "notes_on_the_results": {"notes": ["In r²SCAN the crystal has no gap, so any laser would be in resonance.", "A separate calculation of its harmonic spectrum, by frozen waves, found no imaginary mode at its own wavevectors."]}, "run_times": {"this_property": ["r²SCAN DFPT Γ-point phonons with their ground state (12 atoms, 432 k-points): 12 min on 16 vCPUs (AMD EPYC)."]}}